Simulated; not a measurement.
{"formula": "Ca3Cu2In7", "space_group": "R-3m", "property": "electric field gradients and quadrupole couplings", "method": {"name": "r²SCAN", "program": "dft", "known_error": "In our tests on 74 crystals, 83 quadrupole couplings of various elements lay typically 10% from the measured ones, and within 25% four times in five, though small ones can be far off."}, "notes": ["Spin–orbit coupling is left out, which can move the gradients at and beside In. In our tests it moved some heavy elements' by next to nothing, and Bi's in Bi₂Se₃ by over half."], "caution": "Some of these results are doubtful; see the notes after them.", "structure": {"cell": {"a": 6.051, "c": 27.261}, "sites": [["Ca", "3a", 0, 0, 0], ["Ca", "6c", 0, 0, 0.1426], ["Cu", "6c", 0, 0, 0.3357], ["In", "3b", 0, 0, 0.5], ["In", "18h", 0.1632, 0.8368, 0.2577]], "relaxed_in": "r²SCAN", "starting_structure": "a calculated one from the Alexandria database"}, "values": {"sites": null}, "ground_state": {"method": "r²SCAN", "program": "dft", "energy_above_hull_meV_per_atom": 116, "magnetic_order": "none"}, "notes_on_the_results": {"notes": ["The gradients are for atoms at rest. Vzz is the tensor's principal value of largest size, in 10²¹ V/m², and η its asymmetry. C_Q is the size of eQVzz/h, for ⁶³Cu, which has spin 3/2 and Q = −220 mb (Stone, IAEA, INDC(NDS)-0833, 2021). A site's number counts its element's sites in the structure's order. None is given as a value, since a gradient at Cu didn't settle.", "The gradient at Cu didn't settle, since its Vzz of about −0.34 changes by 0.31 on a coarser mesh of k-points.", "Vzz at other sites: Ca1 +0.94, Ca2 −0.06, In1 +3.30, In2 −5.75.", "At another element's site that isn't called unsure, a coarser mesh of k-points may change the gradient by up to a quarter, or by 0.04 × 10²¹ V/m² where it is small."]}, "run_times": {"this_property": ["r²SCAN single point with electric field gradients (12 atoms, 864 k-points): 12 s on 16 vCPUs (AMD EPYC).", "r²SCAN single point with electric field gradients (12 atoms, 320 k-points): 36 s on 4 vCPUs (Intel Xeon).", "Together these used 5.6 vCPU-minutes."]}}